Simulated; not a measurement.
{"formula": "Ba2Mg16Ag", "space_group": "R3m", "property": "electric field gradients and quadrupole couplings", "method": {"name": "r²SCAN", "program": "dft", "known_error": "In our tests on 74 crystals, 83 quadrupole couplings of various elements lay typically 10% from the measured ones, and within 25% four times in five, though small ones can be far off."}, "caution": "Some of these results are doubtful; see the notes after them.", "values": {"sites": null}, "structure": {"cell": {"a": 10.557, "c": 15.419}, "sites": [["Ba", "3a", 0, 0, 0], ["Ba", "3a", 0, 0, 0.3252], ["Mg", "3a", 0, 0, 0.5766], ["Mg", "9b", 0.1639, 0.8361, 0.8415], ["Mg", "9b", 0.168, 0.832, 0.15], ["Mg", "9b", 0.1702, 0.8298, 0.496], ["Mg", "18c", 0.0002, 0.2909, 0.6631], ["Ag", "3a", 0, 0, 0.7635]], "relaxed_in": "r²SCAN", "starting_structure": "a calculated one from the Alexandria database"}, "ground_state": {"method": "r²SCAN", "program": "dft", "energy_above_hull_meV_per_atom": 28, "magnetic_order": "none"}, "notes_on_the_results": {"notes": ["The gradients are for atoms at rest. Vzz is the tensor's principal value of largest size, in 10²¹ V/m², and η its asymmetry. C_Q is the size of eQVzz/h, for ²⁵Mg, which has spin 5/2 and Q = +199 mb (Stone, IAEA, INDC(NDS)-0833, 2021). A site's number counts its element's sites in the structure's order. None is given as a value, since a gradient at Mg didn't settle.", "The gradient at Mg1 didn't settle, since its Vzz of about +0.06 changes by 0.05 on a coarser mesh of k-points.", "At Mg2, Vzz = −0.55 at right angles to c and η = 0.76, so ²⁵Mg has C_Q = 2.63 MHz and its highest NQR line at 0.722 MHz.", "At Mg3, Vzz = −0.63 at right angles to c and η = 0.91, so ²⁵Mg has C_Q = 3.05 MHz and its highest NQR line at 0.819 MHz.", "At Mg4, Vzz = −0.43 at 78° to its shortest bond (to Mg) and η = 0.17, so ²⁵Mg has C_Q = 2.05 MHz and its highest NQR line at 0.611 MHz. A coarser mesh of k-points changes it by 10%.", "At Mg5, Vzz = +0.70 at 78° to its shortest bond (to Mg) and η = 0.64, so ²⁵Mg has C_Q = 3.35 MHz and its highest NQR line at 0.941 MHz.", "Vzz at other sites: Ba1 −1.08, Ba2 +0.34, Ag +2.71. Vzz at Ba2 is unsure, since it changes much with the k-points.", "At another element's site that isn't called unsure, a coarser mesh of k-points may change the gradient by up to a quarter, or by 0.04 × 10²¹ V/m² where it is small."]}, "run_times": {"this_property": ["r²SCAN single point with electric field gradients, 2 runs (19 atoms): 15 s (200 k-points) and 28 s (500 k-points) on 16 vCPUs (AMD EPYC)."]}}